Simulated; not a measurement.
{"formula": "LaBi3S6", "space_group": "P2_1/m", "property": "electric field gradients and quadrupole couplings", "method": {"name": "r²SCAN+rVV10", "program": "dft", "known_error": "In our tests on 74 crystals, 83 quadrupole couplings of various elements lay typically 10% from the measured ones, and within 25% four times in five, though small ones can be far off."}, "notes": ["The gradients are for atoms at rest. Vzz is the tensor's principal value of largest size. A coupling is the size of eQVzz/h, for the isotope's tabulated quadrupole moment Q (Stone, IAEA, INDC(NDS)-0833, 2021, and for Bi arXiv:2503.19488). A site's number counts its element's sites in the structure's order. The gradients are calculated with harder PAW data than usual, which can change the gradients at elements other than Bi by about a tenth.", "Spin–orbit coupling is left out, which can move the gradients at and beside Bi. In our tests it moved some heavy elements' by next to nothing, and Bi's in Bi₂Se₃ by over half.", "The remaining notes are on the crystal's structure and ground state.", "Without spin–orbit coupling, the gap in r²SCAN+rVV10 of a compound of Pb, Bi or Po can be far wider than the real one, as it is in PbTe and Bi₂Te₃.", "With spin–orbit coupling a gap in r²SCAN+rVV10 is usually too narrow, so it needn't be nearer the real one than the gap without."], "caution": "Some of these results are doubtful; see the notes after them.", "values": {"sites": {"La": {"Vzz_1e21_V_per_m2": -4.51, "asymmetry": 0.67, "isotope": "139La", "quadrupole_coupling_size_MHz": 22.5, "highest_NQR_line_MHz": 4.59}, "Bi1": {"Vzz_1e21_V_per_m2": -7.73, "asymmetry": 0.59, "Vzz_axis": "at 20° to its shortest bond (to S)", "isotope": "209Bi", "quadrupole_coupling_size_MHz": 78.9, "highest_NQR_line_MHz": 12.8}, "Bi2": {"Vzz_1e21_V_per_m2": 10.1, "asymmetry": 0.77, "Vzz_axis": "at 62° to its shortest bond (to S)", "isotope": "209Bi", "quadrupole_coupling_size_MHz": 103, "highest_NQR_line_MHz": 16.4}, "Bi3": {"Vzz_1e21_V_per_m2": -17.4, "asymmetry": 0.6, "Vzz_axis": "at 21° to its shortest bond (to S)", "isotope": "209Bi", "quadrupole_coupling_size_MHz": 177, "highest_NQR_line_MHz": 28.7}, "S1": {"Vzz_1e21_V_per_m2": -2.35, "asymmetry": 0.77, "isotope": "33S", "quadrupole_coupling_size_MHz": 3.94, "highest_NQR_line_MHz": 2.16}, "S2": {"Vzz_1e21_V_per_m2": -10.1, "asymmetry": 0.3, "isotope": "33S", "quadrupole_coupling_size_MHz": 16.9, "highest_NQR_line_MHz": 8.56}, "S3": {"Vzz_1e21_V_per_m2": -5.96, "asymmetry": 0.12, "isotope": "33S", "quadrupole_coupling_size_MHz": 10.0, "highest_NQR_line_MHz": 5.01}, "S4": {"Vzz_1e21_V_per_m2": 3.64, "asymmetry": 0.82, "isotope": "33S", "quadrupole_coupling_size_MHz": 6.11, "highest_NQR_line_MHz": 3.38}, "S5": {"Vzz_1e21_V_per_m2": 4.28, "asymmetry": 0.57, "isotope": "33S", "quadrupole_coupling_size_MHz": 7.18, "highest_NQR_line_MHz": 3.78}, "S6": {"Vzz_1e21_V_per_m2": -4.73, "asymmetry": 0.43, "isotope": "33S", "quadrupole_coupling_size_MHz": 7.93, "highest_NQR_line_MHz": 4.09}}}, "structure": {"cell": {"a": 11.668, "b": 4.03, "c": 11.524, "beta": 106.64}, "sites": [["La", "2e", 0.1902, 0.25, 0.0418], ["Bi", "2e", 0.3346, 0.25, 0.4365], ["Bi", "2e", 0.5932, 0.25, 0.1546], ["Bi", "2e", 0.9818, 0.25, 0.6888], ["S", "2e", 0.1168, 0.25, 0.4721], ["S", "2e", 0.2521, 0.25, 0.8032], ["S", "2e", 0.5823, 0.25, 0.4063], ["S", "2e", 0.6097, 0.25, 0.9276], ["S", "2e", 0.7804, 0.25, 0.7535], ["S", "2e", 0.9628, 0.25, 0.1131]], "relaxed_in": "r²SCAN+rVV10", "starting_structure": "a calculated one from the Open Quantum Materials Database"}, "ground_state": {"method": "r²SCAN+rVV10", "program": "dft", "energy_above_hull_meV_per_atom": 3, "magnetic_order": "none"}, "notes_on_the_results": {"notes": ["By Löwdin's projections, Bi1's p orbital along the axis of Vzz holds 0.73 electrons, and the two across it 0.71 each on average; Bi2's p orbital along the axis of Vzz holds 0.71 electrons, and the two across it 0.73 each on average; Bi3's p orbital along the axis of Vzz holds 0.74 electrons, and the two across it 0.70 each on average. These counts move charge from anions to cations, so they compare only between sites with like neighbours, and to about 0.03 electron. In our tests an imbalance of under 0.2 electron followed the gradient poorly.", "Where the asymmetry is near 1, Vzz's sign and axis say little."]}, "run_times": {"this_property": ["r²SCAN+rVV10 single point with electric field gradients (20 atoms, 84 k-points, 800 eV cutoff): 69 s on 16 vCPUs (AMD EPYC).", "r²SCAN+rVV10 single point (20 atoms, 84 k-points): 27 s on 16 vCPUs (AMD EPYC).", "Together these used 26 vCPU-minutes."]}}